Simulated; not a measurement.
{"formula": "Mg2CdO3", "space_group": "Cc", "property": "lattice thermal conductivity", "of": {"temperature_K": 300}, "method": {"name": "the phonons' Boltzmann equation with three-phonon, four-phonon and isotope scattering, and wave-like tunnelling between branches, on forces from r²SCAN", "program": "The DFT code, phono3py 4.13 and FourPhonon 1.3, with our own scripts for the force constants", "known_error": "In our test of r²SCAN near 300 K on 44 crystals that are bonded in three dimensions, it lay typically 13% above single crystals' measured values and 50% above polycrystals', and one in ten was off by a factor of 2."}, "notes": ["Mg and Cd are ordered here on sites with like surroundings, over which a real sample may mix them at random. The conductivity is the ordered model's. Scattering by disorder is left out, so the disordered alloy's may be several times lower, above all where it mixes unlike masses.", "The conductivity is a mean over directions, for the perfect lattice as it is at 0 K, whether or not that survives to this temperature.", "The force constants were fitted to the forces in 142 randomly displaced supercells, with Born charges found by perturbation theory with r²SCAN.", "The strongest bonds set the cubic forces' share, which says little of a loosely held atom.", "The carriers' medians are weighted by the heat that each mode carries, and that of the free path needn't be the product of the other two. These medians follow whichever modes still carry the heat, so more scattering can raise them.", "Branches are counted from the lowest at each wavevector.", "The phonons' mesh has 810 wavevectors, and a listed mode's share of the heat is that of all its equivalent wavevectors together. The modes nearest Γ also stand for the longer waves that the mesh misses, so their shares, and those of the lowest frequencies, depend on the mesh.", "Tunnelling between branches is in the conductivity, and is left out of the shares of the heat and of the medians.", "The grains' walls are taken to scatter every phonon. The values by axis within one grain include tunnelling.", "Wavevectors q are in the reciprocal axes of the conventional cell. After ≡ comes the shortest equivalent one.", "The remaining notes are on the crystal's structure and ground state.", "The gap of an oxide of Zn, Cd, In or tetravalent Sn in r²SCAN is often half the real one."], "caution": "The crystal's structure or ground state is in some doubt; see the notes after the results.", "structure": {"cell": {"a": 5.773, "b": 10.069, "c": 5.73, "beta": 108.78}, "sites": [["Mg", "4a", 0, 0.0827, 0], ["Mg", "4a", 0.0006, 0.2448, 0.4994], ["Cd", "4a", 0.0028, 0.4135, 0.0071], ["O", "4a", 0.3568, 0.0992, 0.1043], ["O", "4a", 0.362, 0.2666, 0.6335], ["O", "4a", 0.4041, 0.4187, 0.1359]], "relaxed_in": "r²SCAN", "starting_structure": "a calculated one from the Alexandria database"}, "values": {"conductivity_W_per_m_K": 16, "conductivity_by_axis_W_per_m_K": {"a": 18, "b": 14, "c": 18}, "principal_conductivities_W_per_m_K": [14, 16, 19], "isotopically_pure_conductivity_W_per_m_K": 17, "conductivity_in_100_nm_grains_W_per_m_K": 7.9, "conductivity_by_axis_within_one_100_nm_grain_W_per_m_K": {"a": 8.2, "b": 6.2, "c": 9.3}, "frequency_below_which_heat_is_carried_in_100_nm_grains_cm-1": {"50%": 78, "90%": 285}, "percent_of_heat_by_the_lowest_three_branches_in_100_nm_grains": 55, "lattice_thermal_diffusivity_mm2_per_s": 6.7, "isochoric_heat_capacity_MJ_per_m3_K": 2.42, "heat_carriers": {"median_free_path_nm": 140, "median_speed_km_per_s": 3.2, "median_lifetime_ps": 41, "percent_of_heat_capacity_that_carries_half_the_heat": 0.73}, "frequency_below_which_heat_is_carried_cm-1": {"50%": 55, "90%": 236}, "percent_of_heat_by_frequency_cm-1": {"0 to 50": 43, "50 to 100": 36, "100 to 150": 2, "150 to 200": 5, "200 to 250": 6, "250 to 300": 4, "over 300": 4}, "percent_of_heat_by_branch": {"1": 27, "2": 28, "3": 22, "4": 2, "5": 1, "6": 1, "7 to 36": 19}, "modes_that_carry_the_most_heat": [{"branch": 3, "at": "q = (0, 1/5, 0)", "equivalent_wavevectors": 2, "frequency_cm-1": 42, "speed_km_per_s": 6.0, "lifetime_ps": 140, "percent_of_heat": 3.7}, {"branch": 3, "at": "q = (1/9, 0, 0)", "equivalent_wavevectors": 2, "frequency_cm-1": 48, "speed_km_per_s": 6.7, "lifetime_ps": 94, "percent_of_heat": 3.1}, {"branch": 3, "at": "q = (1/9, 1/5, 0)", "equivalent_wavevectors": 4, "frequency_cm-1": 58, "speed_km_per_s": 5.8, "lifetime_ps": 65, "percent_of_heat": 2.7}, {"branch": 3, "at": "q = (0, 0, 1/9)", "equivalent_wavevectors": 2, "frequency_cm-1": 46, "speed_km_per_s": 6.1, "lifetime_ps": 93, "percent_of_heat": 2.5}, {"branch": 2, "at": "q = (1/9, 1/5, 0)", "equivalent_wavevectors": 4, "frequency_cm-1": 35, "speed_km_per_s": 4.1, "lifetime_ps": 110, "percent_of_heat": 2.5}, {"branch": 3, "at": "q = (0, 1/5, 1/9)", "equivalent_wavevectors": 4, "frequency_cm-1": 55, "speed_km_per_s": 5.2, "lifetime_ps": 55, "percent_of_heat": 1.9}, {"branch": 1, "at": "q = (1/9, 0, −1/9)", "equivalent_wavevectors": 2, "frequency_cm-1": 27, "speed_km_per_s": 3.4, "lifetime_ps": 200, "percent_of_heat": 1.8}, {"branch": 1, "at": "q = (1/9, 1/5, 0)", "equivalent_wavevectors": 4, "frequency_cm-1": 24, "speed_km_per_s": 3.8, "lifetime_ps": 92, "percent_of_heat": 1.6}], "heat_capacity_weighted_anharmonic_linewidth_percent_of_frequency": 0.78, "cubic_forces_at_classical_thermal_displacements_percent_of_harmonic": 20, "four_phonon_percent_of_heat_carrying_phonons_scattering": 7, "tunnelling_percent_of_conductivity": 1}, "ground_state": {"method": "r²SCAN", "program": "dft", "energy_above_hull_meV_per_atom": 126, "magnetic_order": "none"}, "notes_on_the_results": {"notes": ["The direction of the lowest principal value lies along b.", "The conductivity would be 8% higher without four-phonon scattering, and 1% lower in the relaxation-time approximation.", "Our own correction for the longest sound waves, which phono3py's mesh samples poorly, gives 14% of the conductivity.", "By the fitted force constants, the lowest optical mode at Γ is 81 cm⁻¹, moving the atoms mostly along a, with 83% of its kinetic energy on Cd and 11% on O; and the lowest mode of the waves that double the cell, at the zone-boundary point q = (1, 0, 0) ≡ (0, 1, 0), is 58 cm⁻¹, with 82% of its kinetic energy on Cd and 12% on O. A mode can be low because its atoms are heavy, so these shares needn't show which atom is held most loosely.", "A separate calculation of its harmonic spectrum, by frozen waves, found no imaginary mode at its own wavevectors.", "The remaining notes are on the crystal's structure and ground state.", "Another structure of this formula, one from OQMD in space group P-3m1, lies 72 meV per atom below the crystal."]}, "run_times": {"this_property": ["Drawing of randomly displaced supercells: 2 s on 4 vCPUs (AMD EPYC).", "r²SCAN single point, 76 runs: from 6 s (60 atoms, 6 k-points) to 18 s (60 atoms, 12 k-points) on 16 vCPUs (AMD EPYC), summing to 13 min.", "r²SCAN single point, 70 runs: from 11 s (36 atoms, 6 k-points) to 24 s (48 atoms, 9 k-points) on 4 vCPUs (AMD EPYC), summing to 21 min.", "r²SCAN DFPT permittivity and Born charges with their ground state (12 atoms, 96 k-points, further k-points of its own for the field's response): 41 s on 16 vCPUs (AMD EPYC).", "phono3py and FourPhonon, phonon Boltzmann transport with three-phonon scattering and randomly sampled four-phonon processes, after a fit of force constants to given forces (12 atoms, 810 three-phonon q-points): 11 min on 16 vCPUs (AMD EPYC).", "Together these used 7.8 vCPU-hours."]}}